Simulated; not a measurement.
{"formula": "Zn2MnPd2O8", "space_group": "C2/m", "property": "dielectric response", "method": {"name": "r²SCAN finite displacements for the vibrations and the Born charges, by forces and Berry phases, and HSE06 perturbation theory for the electronic permittivity, at 0 K, in its magnetic order and averaged over that order's domains", "program": "dft", "known_error": "In our tests of this method on magnetic insulators in which HSE06 gave a value, most of them with a U, the electronic permittivity was typically 5% from the measured one (12 crystals, whose mean errors reached 10%), and the static one typically 7% (15, many measured at room temperature, whose mean errors reached 21%)."}, "notes": ["Perturbation theory here doesn't take r²SCAN with spin, so the electronic permittivity is HSE06's, on the same structure.", "The indices and the reflectance, at normal incidence, hold well below the gap and above the vibrations, and the polarisability is by Clausius and Mossotti's relation. A single permittivity is a mean over directions, and the single index and the reflectance follow from the mean electronic permittivity. The principal indices are listed lowest first, and the birefringence is their spread.", "Tensors have x along a and y in the plane of a and b, and a Born tensor is that of the atom at its site's listed position, with a row for each direction of the field. An element's sites are numbered in the structure's order.", "The listed frequencies are harmonic, at Γ and transverse, with each degenerate set given once. Stability away from Γ wasn't calculated.", "The remaining notes are on the crystal's structure and ground state.", "r²SCAN can choose the wrong magnetic order, or give one to a crystal that really has none."], "caution": "Some of these results are doubtful; see the notes after them.", "structure": {"cell": {"a": 9.649, "b": 5.927, "c": 5.028, "beta": 100.17}, "sites": [["Zn", "4i", 0.2981, 0, 0.9238], ["Mn", "2a", 0, 0, 0], ["Pd", "4h", 0, 0.2504, 0.5], ["O", "4i", 0.105, 0, 0.3533], ["O", "4i", 0.3886, 0, 0.6099], ["O", "8j", 0.1176, 0.2223, 0.8734]], "relaxed_in": "r²SCAN", "starting_structure": "a calculated one, made by putting other elements into a structure from the Materials Project or the Crystallography Open Database and relaxing it with the learned potential PET-OMat"}, "values": {"static_permittivity": 12.9, "electronic_permittivity": 6.33, "ionic_permittivity": 6.54, "refractive_index": 2.52, "principal_refractive_indices": [2.139, 2.669, 2.7], "birefringence": 0.561, "reflectance_below_the_gap": 0.186, "electronic_polarisability_Å3_per_formula_unit": 21.6, "static_permittivity_tensor": [[12.2, 0, 0.2], [0, 12.5, 0], [0.2, 0, 13.8]], "electronic_permittivity_tensor": [[4.6, 0, -0.24], [0, 7.29, 0], [-0.24, 0, 7.1]], "born_charges_e": [{"site": "Zn", "mean": 2.57, "tensor": [[3.07, 0, 0.18], [0, 2.27, 0], [0.35, 0, 2.36]]}, {"site": "Mn", "mean": 4.08, "tensor": [[2.58, 0, -1.79], [0, 3.76, 0], [-1.79, 0, 5.91]]}, {"site": "Pd", "mean": 3.06, "tensor": [[1.07, 0, 0.09], [0, 4.46, 0], [-0.17, 0, 3.66]]}, {"site": "O1", "mean": -2.01, "tensor": [[-0.8, 0, 0.56], [0, -2.64, 0], [0.3, 0, -2.59]]}, {"site": "O2", "mean": -1.56, "tensor": [[-1.15, 0, 0.49], [0, -2.38, 0], [0.92, 0, -1.15]]}, {"site": "O3", "mean": -2.05, "tensor": [[-1.74, -0.45, -0.21], [-0.69, -1.79, 0.28], [-0.25, 0.46, -2.62]]}], "infrared_active_frequencies_cm-1": [144, 150, 177, 250, 277, 307, 343, 348, 424, 485, 490, 519, 531, 541, 552, 571, 605, 667], "permittivity_that_each_adds": [1.88, 0.42, 0.27, 0.26, 0.03, 0.07, 0.01, 0.05, 0.36, 1.15, 0.5, 0.09, 0.0, 0.55, 0.38, 0.17, 0.25, 0.11], "other_optical_frequencies_cm-1": [124, 170, 175, 197, 247, 275, 296, 350, 435, 439, 499, 502, 533, 559, 579, 598, 630, 678], "highest_polar_longitudinal_frequency_cm-1": 710}, "ground_state": {"method": "r²SCAN", "program": "dft", "energy_above_hull_meV_per_atom": 39, "magnetic_order": "antiferromagnetic"}, "notes_on_the_results": {"notes": ["Of the 6.54 that the ions add to the mean permittivity, 1.88 comes from the vibration at 144 cm⁻¹ (kinetic energy 62% Zn, 19% Pd and 14% O), 1.15 from that at 485 cm⁻¹ (85% O and 11% Pd) and 0.55 from that at 541 cm⁻¹ (88% O and 11% Pd). The polar vibrations' mean frequency, weighted by what each adds and taken over inverse squares, is 218 cm⁻¹.", "The lowest optical vibration's kinetic energy is 98% Zn, and the highest one's 96% O.", "Where the gap without exact exchange is narrow or closed, as it is here, HSE06's electronic permittivity can be far off.", "The structure's symmetry forbids piezoelectricity.", "For comparison, the crystal was relaxed again and calculated wholly in PBEsol, with a U of 3.9 eV on Mn. Its volume there is 0.2% smaller. Its gap on the k-mesh is then 1.04 eV. That gives a mean electronic permittivity of 8.30 and a static one of 14.0, with the lowest vibration at 119 cm⁻¹. That relaxation, and any run in PBEsol with phonons or Berry phases, count in this record's times, but not in its values.", "The remaining notes are on the crystal's structure and ground state.", "Without a U, the gap in r²SCAN of a compound with moments on an open d shell can be several times too narrow."]}, "run_times": {"this_property": ["r²SCAN finite-difference Γ-point phonons with their ground state (26 atoms, 60 k-points, spin-polarised): 21 min on 16 vCPUs (Intel Xeon).", "r²SCAN single point with Berry-phase polarisation, 23 runs (26 atoms, 90 k-points, spin-polarised): 42 s to 5.6 min each on 4 vCPUs, summing to 61 min.", "r²SCAN single point with Berry-phase polarisation (26 atoms, 90 k-points, spin-polarised): 4 s on one H100 GPU.", "r²SCAN single point with Berry-phase polarisation, 16 runs (26 atoms, 90 k-points, spin-polarised): 28 to 72 s each on 16 vCPUs, summing to 12 min.", "HSE06 single point (26 atoms, 18 k-points, spin-polarised): 32 s on 16 vCPUs (AMD EPYC).", "HSE06 DFPT permittivity and Born charges with their ground state (26 atoms, 18 k-points, further k-points of its own for the field's response, spin-polarised): 7.6 min on 32 vCPUs (AMD EPYC).", "PBEsol+U single point (26 atoms, 32 k-points, spin-polarised): 16 s on 4 vCPUs (AMD EPYC 9R45).", "PBEsol+U single point (26 atoms, 160 k-points, spin-polarised): 31 s on 16 vCPUs (AMD EPYC).", "PBEsol+U relaxation (26 atoms, 72 k-points, spin-polarised, 5 steps): 1.8 min on 4 vCPUs (Intel Xeon Platinum 8124M).", "PBEsol+U single point with band energies (26 atoms, 160 k-points, bands at 132 k-points, spin-polarised): 1.9 min on 4 vCPUs (Intel Xeon 6975P-C).", "PBEsol+U single point with band energies, 2 runs (26 atoms, 160 k-points, spin-polarised): 4 s (bands at 30 k-points) and 4 s (bands at 69 k-points) on one H100 GPU.", "PBEsol+U DFPT Γ-point phonons, permittivity and Born charges with their ground state (26 atoms, 96 k-points, further k-points of its own for the field's response, spin-polarised): 6.1 min on 16 vCPUs (AMD EPYC).", "Together these used 19 vCPU-hours and 12 s of an H100."]}}